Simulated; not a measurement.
{"film": "amorphous In–Zn oxide (In:Zn = 1:3)", "defect": "one added H", "series": "Added H atoms in amorphous In–Zn oxide (In:Zn = 1:3), from site to site", "method": "Plane-wave PAW DFT in our DFT code, at the one k-point (¼, ¼, ¼) and at the film's own fixed lattice. r²SCAN found the structures, with the middle of a smooth cutoff at 330 eV in the searches and then at 540 eV. HSE06, DD-PBE0 and HISS are single points at those structures, at 510 eV. DD-PBE0 has 1/ε∞ = 0.252 of exact exchange, by the film's calculated ε∞, and HISS is a double range-separated hybrid. An even number of electrons was relaxed without spin, and then tested for a lower magnetic state in r²SCAN, but in the hybrids only at saddles with a narrow gap. \"HSE06, relaxed\" is no single point, but has each structure converged again in HSE06. At each charge DFT relaxed starting structures about the site, and for a full shell that stayed there a learned potential proposed more. The lowest form at the site was taken, which needn't be the lowest in the cell. Where hops were searched, it then settled, step by step, into any lower minimum that it reaches with its electrons kept, either over less than 0.2 eV or, if that minimum is no hop away, by a way no higher than its lowest hop. Values are for the settled form unless they say otherwise. H was searched throughout one sphere, of radius 3.5 Å about an O, so its forms lie at different places. At +1 it's a hydroxyl. At −1 it was searched as H⁻ on metal, and separately as a hydroxyl beside two electrons that metals trap within 4.2 Å of the H, and a level takes the lower of those in each method unless it says otherwise. That second search mostly began by drawing two metals together as the O between them made way. It had no learned potential, hops or settling, so how fast its form arises is unknown, and charge 0 wasn't started from it. A formation energy has the Fermi level at the conduction edge, counts O from ½O₂ and H from ½H₂ at rest, and has Kumagai and Oba's correction for a charge's images. A level (q/q′) is the Fermi level at which those charges tie. Levels are counted from the same method's conduction edge in the perfect cell, with its atoms at rest, so a negative one is in the gap and a positive one in the band. That edge is at Γ, from a 2×2×2 mesh. Electrons that spread over more than a quarter of the atoms are the band's, and give no value. Atoms' shares and charges, lengths and harmonic wavenumbers are r²SCAN's. A free energy adds the ideal gas and three modes for each atom that comes or goes, and no other change in the film's vibrations or edges. To see whether the glass itself had relaxed, each full shell's form was undone, with any missing O put back in the best of up to 25 holes. A form one hop away wasn't, and may include such a gain. It's the end of one of the lowest few hops, and others may end lower. In, Ga and Zn count as bonded to O within 2.65, 2.35 and 2.5 Å, and to H within 2.45, 2.2 and 2.25. A bond to O is broken or made if it passes that by 0.15 Å on both sides. Coordinates are in Å from the O, the vacant site, the H or the middle of two H.", "film's_making": "The film is modelled by 7 cubic, periodic and stoichiometric cells of 153 atoms, with no surface and no hydrogen of their own. A learned potential cooled each from a melt, at 30 K/ps from 1,900 to 700 K, at no pressure. Most compositions were cooled more slowly, but those like this one then tend to crystallise. 3 more of this film's cells were dropped for beginning to crystallise. r²SCAN relaxed the cells to zero pressure, though a cube keeps a shear stress of about 1 GPa, and aged them: it put a vacancy (neutral, and +2) or a proton at each O, or a hydride beside each metal atom, relaxed, undid that and relaxed again, and kept any form that was over 0.04 eV lower with no O–O or metal–metal bond. A wider search can still find lower ones. A sputtered or ALD film isn't made so, and its structure may differ.", "known_errors": "At 34 sites r²SCAN's search was repeated with twice the effort and another seed. Of their 60 forms, 49 kept their energy within 0.05 eV. Seven came out lower, by up to 0.4 eV (about 30% of r²SCAN's gap), and four higher, by up to 0.75. Forms in five compositions were relaxed again in cells eight times as large, in r²SCAN at the lower cutoff and with no new search. Some bare vacancies then gave their electrons to the band, and fell by 0.4 to 1.5 eV (30% of r²SCAN's gap or more), so the small cell can hold forms that a film wouldn't. They were all three neutral ones whose filled level lay within 0.3 eV of the conduction edge, three of 13 from there to 0.7, and seven of nine at +1 within 0.6, but none of 13 deeper forms. With electrons kept at the defect, 39 levels moved by 0.05 eV (root mean square; 4% of that gap), and 81 formation energies by 0.06, but 20 others, in which more than five atoms move over 0.5 Å, by 0.18 (15%). At the same structures, 16 r²SCAN levels differed in VASP by 0.04 eV, and 40 formation energies by 0.07 (root mean squares; 3 and 5% of the gap). From each method's conduction edge, 29 levels lay on average 0.57 eV higher in r²SCAN than in the RPA with G₀W₀'s edge, and 0.40 higher in HSE06 (19 and 14% of G₀W₀'s gap). DD-PBE0's and HISS's differed from the RPA's by 2 and 5% of it (root mean squares), though their gaps are 17% wider. Those tests were made before the hydroxyl was searched at −1. With about twice the starts its energy stayed within 0.05 eV at 17 of 24 sites, fell at six, by up to 0.3 eV (about 25% of r²SCAN's gap), and rose at one, by 0.4. A site then also starts from the whole cell's other minima, which lowered about one in eight, by a median of 0.3 eV and up to 1.2. Others may be missed by as much. In cells eight times as large, 20 forms with two electrons trapped beside one H were relaxed again too. Five of the nine whose filled level lay over r²SCAN's conduction edge or within 0.3 eV of it gave them to the band, but none of 11 deeper ones. With their electrons kept, their levels moved by 0.05 eV (root mean square; 3% of r²SCAN's gap). With the hydroxyl, 13 r²SCAN levels differed in VASP by 0.02 eV (2% of the gap), and 11 lay on average 0.57 eV over the RPA's, HSE06's 0.36 over, DD-PBE0's 0.04 under and HISS's 0.06 over (19, 12, 1 and 2% of G₀W₀'s gap). The correction for images puts its whole charge at the H, which by a model of two point charges lowers its level by about 0.02 eV.", "lab_check": "We found no measured thermodynamic level or formation energy of this defect in an amorphous film, so those and their trends with composition are unchecked. r²SCAN and HSE06 make H a shallow donor in crystalline ZnO, In₂O₃ and β-Ga₂O₃, as H or muonium is observed to be, while DD-PBE0 and HISS put its (+1/−1) level 0.3 eV under β-Ga₂O₃'s conduction edge. In dense amorphous InGaZnO₄ each method makes the lowest H⁺ stabler than the lowest H⁻ up to the conduction edge, in all eight cells, and in HSE06 no neutral atom was stable at any of 58 sites, as measured carriers and muons imply. A hydroxyl beside two trapped electrons, which was searched after that check, is stabler than the cell's lowest H⁺ at the edge in one of them in DD-PBE0 and HISS, and in none in r²SCAN or HSE06. With no bar set, H⁻'s filled level there (at the 50 or so sites where it stood out from the valence band) was on average 27% shallower in HSE06 than a measured state that grows with H but may be OH's, and 3 to 6% deeper in HISS and DD-PBE0. Five of hydrogen's harmonic wavenumbers in crystalline ZnO and In₂O₃ were 5.3% from measured ones in r²SCAN (root mean square, with the stretches' anharmonicity taken out), which just misses our bar of 5%. HSE06's gap of amorphous InGaZnO₄ is 21% under measured ones, and DD-PBE0's and HISS's are 8 to 9% over.", "cell": {"atoms": "In18 Zn54 O81", "side_Å": 12.39, "film's_density_g/cm³": 6.03}, "site": "cell 3, site 102, an O that was chosen at random, apart from its cell's others", "cell's_gap_eV": {"r²SCAN": 0.96, "HSE06": 2.08, "DD-PBE0": 2.78, "HISS": 2.95, "HSE06, relaxed": 2.13}, "calculated_static_permittivity_in_the_correction": 13.3, "charges": [{"charge": "+1", "starting_structures": "52, of which 14 went to another place or bonding", "hydrogen_is": "a hydroxyl", "hydrogen": [{"nearest_O_Å": 1.006, "next_O_Å": 1.67, "between_those_O_Å": 2.65, "nearest_O's_metals": "Zn at 1.97 Å (4 O), Zn at 2.07 Å (4 O), Zn at 2.15 Å (4 O)", "Bader_charge_e": 0.62}], "from_the_chosen_site_Å": 3.01, "film's_change": {"furthest_move": "Zn by 1.60 Å", "move_over_0.5_Å": "3 Zn and 1 O", "bonds_broken": "1 In–O and 4 Zn–O", "bonds_made": "4 Zn–O"}, "atoms_within_3.5_Å_xyz": "H 0.00 0.00 0.00; O 0.00 -0.36 0.94; O 0.11 1.01 -1.33; Zn 1.81 -1.14 1.04; Zn 0.00 1.51 2.00; Zn 2.07 0.94 -1.28; In -2.59 0.63 0.28; O -2.24 -0.77 -1.26; Zn -1.04 -1.94 1.78; In -0.76 -0.33 -2.73; O 2.13 -0.91 -1.84; O 2.91 0.41 0.52; O 0.97 2.79 0.87; In -0.35 3.00 -0.81; O -1.88 1.92 1.71", "H's_wavenumbers_cm⁻¹": [2916, 1168, 984], "formation_energy_eV": {"r²SCAN": -1.09, "HSE06": -0.91, "DD-PBE0": -0.61, "HISS": -0.63, "HSE06, relaxed": -0.9}, "of_which_the_images'_correction_in_r²SCAN_eV": 0.11}, {"charge": "0", "searched_without": "any start from the hydroxyl beside trapped electrons, which with one electron may be a form too, and the lowest", "starting_structures": "2, of which 1 trapped their charge elsewhere in the film and 1 gave electrons to the conduction band", "no_form": "r²SCAN found none here, and the hybrids weren't tried."}, {"charge": "−1", "searched_as": "H⁻ on metal", "starting_structures": "45, of which 7 gave electrons to the conduction band and 4 went to another place or bonding", "hydrogen_is": "H on metal", "hydrogen": [{"nearest_O_Å": 2.648, "its_metals": "Zn at 1.71 Å (4 O), Zn at 1.76 Å (3 O)", "Bader_charge_e": -0.45}], "from_the_chosen_site_Å": 3.08, "film's_change": {"furthest_move": "O by 2.10 Å", "move_over_0.5_Å": "2 O and 1 Zn", "bonds_broken": "1 In–O and 4 Zn–O", "bonds_made": "5 Zn–O"}, "atoms_within_3.5_Å_xyz": "H 0.00 0.00 0.00; Zn -1.13 0.15 1.27; Zn 1.05 1.40 -0.16; O 0.82 0.56 2.46; In 0.40 0.15 -2.64; O -1.66 2.03 0.64; O 2.65 0.23 -0.48; Zn 1.20 -2.42 -0.50; O 0.30 2.09 -1.85; O -2.49 -1.28 0.61; O 0.11 -1.82 -2.21; Zn 2.45 -0.17 1.48; Zn -1.64 2.09 -1.36; O -1.94 0.45 -2.35; O 1.93 -2.03 1.38; Zn -2.99 -0.77 -1.15", "H's_wavenumbers_cm⁻¹": [1311, 1015, 704], "highest_filled_Kohn–Sham_level_with_over_8%_on_H,_where_near_or_over_the_valence_edge_eV": {"HSE06": -1.79, "DD-PBE0": -2.49, "HISS": -2.6, "HSE06, relaxed": -1.85}, "formation_energy_eV": {"r²SCAN": 1.67, "HSE06": 1.55, "DD-PBE0": 1.23, "HISS": 1.28, "HSE06, relaxed": 1.52}, "of_which_the_images'_correction_in_r²SCAN_eV": 0.09, "to_add_for_a_free_energy_eV": {"for its H, against 0.05 bar of H₂": {"100 °C": 0.3}}}, {"charge": "−1", "searched_as": "a hydroxyl beside two trapped electrons", "starting_structures": "100, of which 69 gave electrons to the conduction band and 2 went to another place or bonding", "hydrogen_is": "a hydroxyl", "hydrogen": [{"nearest_O_Å": 0.994, "next_O_Å": 1.82, "between_those_O_Å": 2.79, "nearest_O's_metals": "In at 2.25 Å (5 O), In at 2.27 Å (6 O), In at 2.34 Å (6 O)", "Bader_charge_e": 0.61}], "trapped_electrons": {"of_the_highest_filled_level": "In with 3 O has 17% (and gains 0.55 e)"}, "from_the_chosen_site_Å": 3.47, "film's_change": {"furthest_move": "In by 1.49 Å", "move_over_0.5_Å": "1 In", "bonds_broken": "2 In–O"}, "atoms_within_3.5_Å_xyz": "H 0.00 0.00 0.00; O -0.38 -0.89 0.21; O 0.76 1.42 -0.85; Zn 0.64 0.38 -2.49; O 1.72 0.76 1.91; In -2.27 -1.08 -1.03; In 0.67 -2.56 -0.88; O -1.28 -0.03 -2.56; Zn 2.41 1.63 0.16; Zn 2.15 -1.09 1.70; In 0.03 2.07 2.19; In -1.63 -1.41 2.13; O -1.63 0.72 2.50; O 1.63 -1.38 -2.35; Zn -0.07 3.13 -1.14; O 1.86 -2.77 0.87", "H's_wavenumbers_cm⁻¹": [3165, 1037, 948], "trapped_electrons'_Kohn–Sham_level_eV": {"r²SCAN": 0.58, "HSE06": 0.35, "DD-PBE0": -0.22, "HISS": 0.26, "HSE06, relaxed": 0.09}, "formation_energy_eV": {"r²SCAN": 1.43, "HSE06": 1.45, "DD-PBE0": 1.2, "HISS": 1.56, "HSE06, relaxed": 1.39}, "of_which_the_images'_correction_in_r²SCAN_eV": 0.08, "to_add_for_a_free_energy_eV": {"for its H, against 0.05 bar of H₂": {"100 °C": 0.44}}, "relaxed_at_+1,_in_r²SCAN_at_the_lower_cutoff": {"over_the_form_given_at_+1_eV": 1.03, "film's_furthest_atom_from_its_first_place_Å": 0.42}}], "level_(+1/−1)_from_the_conduction_edge_eV": {"r²SCAN": 1.26, "HSE06": 1.18, "DD-PBE0": 0.91, "HISS": 0.95, "HSE06, relaxed": 1.14}, "that_level_with_each_form_at_−1_eV": {"searched as H⁻ on metal": {"r²SCAN": 1.38, "HSE06": 1.23, "DD-PBE0": 0.92, "HISS": 0.95, "HSE06, relaxed": 1.21}, "searched as a hydroxyl beside two trapped electrons": {"r²SCAN": 1.26, "HSE06": 1.18, "DD-PBE0": 0.91, "HISS": 1.1, "HSE06, relaxed": 1.14}}, "stable_charge_at_the_conduction_edge,_before_any_hop": {"r²SCAN": "+1", "HSE06": "+1", "DD-PBE0": "+1", "HISS": "+1", "HSE06, relaxed": "+1"}, "those_methods_agree_on_it": true, "notes": ["At charge +1, the film doesn't go back once the defect is undone, but in r²SCAN stays 0.14 eV over where it began.", "In the second form at −1, in r²SCAN, HSE06, DD-PBE0, HISS and relaxed HSE06, the highest filled level lies over the conduction edge or within 0.3 eV of it, so in a larger cell the band may take its electrons."], "note_on_the_runs": "A run of rough relaxations has up to four, with the time of all and the steps of the longest.", "run_times": ["rough r²SCAN relaxations of a search, in our DFT code, 29 runs (153 to 154 atoms): 44 to 626 s each on 8 vCPUs (AMD EPYC).", "relaxations with a learned potential, and not DFT, 2 runs (154 atoms): 5 to 6 s each on one shared H100.", "rough r²SCAN relaxations of a search, in our DFT code, 30 runs (153 to 154 atoms): 73 to 1,345 s each on 4 vCPUs (AMD EPYC, Intel Xeon).", "r²SCAN relaxation and single point, in our DFT code, 4 runs (153 to 154 atoms): 143 to 866 s each on 8 vCPUs (AMD EPYC, Intel Xeon).", "single points in HSE06, DD-PBE0, HISS, with the search for lower states, in our DFT code, 2 runs (154 atoms): 831 to 1,292 s each on 16 vCPUs (Intel Xeon).", "HSE06 relaxation and single point, in our DFT code, 2 runs (154 atoms): 451 to 473 s each on 16 vCPUs (AMD EPYC).", "r²SCAN force constants by finite differences, in our DFT code, 3 runs (154 atoms): 220 to 350 s each on 8 vCPUs (AMD EPYC, Intel Xeon).", "the molecule H₂ in each method, in our DFT code (2 atoms): 55 s on one H200.", "single points in HSE06, DD-PBE0, HISS, with the search for lower states, in our DFT code (154 atoms): 39 s on one H100.", "HSE06 relaxation and single point, in our DFT code (154 atoms): 29 s on one H100.", "r²SCAN relaxation and single point, in our DFT code (153 atoms): 11 s on one H200.", "single points in HSE06, DD-PBE0, HISS, with the search for lower states, in our DFT code (153 atoms): 33 s on one H200.", "HSE06 relaxation and single point, in our DFT code (153 atoms): 17 s on one H200.", "single points in r²SCAN, HSE06, DD-PBE0, HISS, with the search for lower states, in our DFT code (153 atoms): 92 s on one H200.", "single points in HSE06, with the search for lower states, in our DFT code (153 atoms): 29 s on one H200."]}